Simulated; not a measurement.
{"formula": "LaPd6In6", "space_group": "Immm", "property": "Bader charges", "method": {"name": "r²SCAN, with Bader's analysis of the density", "program": "our DFT code", "known_error": "In our tests on over 100 crystals, our DFT code's and VASP's mean charges of an element differed by 0.01 e in the median, and by about 0.3 e at most, in perchlorates, where our DFT code's match a calculation with all the electrons."}, "notes": ["Sites are numbered by element in the order of the structure's list, and are given only where an element's atoms differ by 0.05 e or more.", "A Bader charge is not an oxidation state: in a salt it's usually smaller, and in an alloy it also counts how the atoms share the space.", "Our own script averages the atoms' charges, and gives any maximum of the density on a bond between two like atoms of a non-metal or metalloid to those atoms.", "Electrons between the atoms, as in an electride, count as an atom's unless the density has a maximum there."], "structure": {"cell": {"a": 5.614, "b": 9.189, "c": 9.773}, "sites": [["La", "2a", 0, 0, 0], ["Pd", "4h", 0, 0.2627, 0.5], ["Pd", "8k", 0.25, 0.25, 0.25], ["In", "4g", 0, 0.3411, 0], ["In", "4i", 0, 0, 0.344], ["In", "4j", 0.5, 0, 0.1832]], "relaxed_in": "r²SCAN", "starting_structure": "a calculated one from the Alexandria database"}, "values": {"mean_charges_e": {"La": 1.45, "Pd": -0.57, "In": 0.33}, "charges_of_unlike_sites_e": {"In1": 0.25, "In2": 0.4, "In3": 0.35}, "mean_basin_volumes_Å3": {"La": 22.2, "Pd": 18.9, "In": 19.4}}, "ground_state": {"method": "r²SCAN", "program": "our DFT code", "energy_above_hull_meV_per_atom": 54, "magnetic_order": "none"}, "run_times": {"this_property": ["Our DFT code, r²SCAN single point with Bader charges (13 atoms, 360 k-points): 18 s on 16 vCPUs (AMD EPYC)."]}}